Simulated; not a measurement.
{"formula": "Pd6Au3Sb", "space_group": "P2_1/m", "property": "band gap", "method": {"name": "HSE06, without phonons or spin–orbit coupling, but for the values that name the coupling", "program": "dft", "known_error": "In our tests HSE06 closed several narrow gaps, of up to 0.3 eV, and an optical one of 0.75 eV. A zero can also be false where the real crystal has a lower symmetry."}, "structure": {"cell": {"a": 8.744, "b": 4.1, "c": 9.141, "beta": 94.85}, "sites": [["Pd", "2e", 0.0446, 0.25, 0.4012], ["Pd", "2e", 0.2596, 0.25, 0.0025], ["Pd", "2e", 0.3376, 0.25, 0.3099], ["Pd", "2e", 0.453, 0.25, 0.5975], ["Pd", "2e", 0.6268, 0.25, 0.1791], ["Pd", "2e", 0.863, 0.25, 0.7965], ["Au", "2e", 0.1602, 0.25, 0.7014], ["Au", "2e", 0.75, 0.25, 0.4958], ["Au", "2e", 0.945, 0.25, 0.1], ["Sb", "2e", 0.5796, 0.25, 0.8655]], "relaxed_in": "r²SCAN", "starting_structure": "a calculated one from the Alexandria database"}, "values": {"band_gap_eV": 0.0, "band_gap_with_spin_orbit_eV": 0.0}, "ground_state": {"method": "r²SCAN", "program": "dft", "energy_above_hull_meV_per_atom": 14, "band_gap_eV": 0.0, "band_gap_with_spin_orbit_eV": 0.0, "magnetic_order": "none"}, "notes_on_the_results": {"notes": ["When HSE06 is made self-consistent with spin–orbit coupling, there is still no gap."]}, "run_times": {"this_property": ["HSE06 single point with band energies (20 atoms, 48 k-points, bands at 15 k-points): 1.9 min on 16 vCPUs (Intel Xeon).", "r²SCAN+SOC single point with band energies (20 atoms, 90 k-points, with a search for the band edges over many further k-points): 4.4 min on 16 vCPUs (Intel Xeon).", "HSE06+SOC single point with band energies (20 atoms, 48 k-points, bands at 3 k-points): 45 min on 8 vCPUs (Intel Xeon).", "Together these used 7.6 vCPU-hours."]}}